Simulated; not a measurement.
{"formula": "MgVSn4", "space_group": "I4/mcm", "property": "plasma frequency and Fermi velocity", "method": {"name": "r²SCAN", "program": "The DFT code and BoltzTraP2 26.3.1", "known_error": "In our tests on 28 metals, its plasma frequencies missed the measured ones by 13% in the median and were mostly too high, most of all in the magnets Fe and FeSn, at 1.7 and 2.6 times the measured."}, "notes": ["BoltzTraP2 interpolated the bands from 1221 irreducible k-points. The sums over the Fermi surface are at 300 K, without spin–orbit coupling. The plasma frequency is Drude's, unscreened. All electrons are taken to have one mean free path λ, which isn't calculated. Correlations that make electrons heavier are left out.", "These are the figures of the magnetic order that is given, and can change much with that order.", "The remaining notes are on the crystal's structure and ground state.", "r²SCAN puts grey tin, the reference for Sn, about 0.1 eV per atom too far below white tin, the metal (against the real difference in Mehl et al., arXiv:2010.07168). So a metal's formation energy can be about 0.1 eV too high for each Sn atom, as our fit to measured intermetallics also finds, with a wide scatter. That changes its energy above the hull only where elemental Sn is a competing phase.", "r²SCAN can give a metal moments that are too large, or that the real one lacks, and can choose the wrong order."], "structure": {"cell": {"a": 6.901, "c": 11.62}, "sites": [["Mg", "4c", 0, 0, 0], ["V", "4a", 0, 0, 0.25], ["Sn", "16l", 0.156, 0.656, 0.1379]], "relaxed_in": "r²SCAN", "starting_structure": "a calculated one from the Alexandria database"}, "values": {"plasma_frequency_eV": 4.39, "rms_fermi_velocity_1e5_m_per_s": 6.53, "resistivity_times_mean_free_path_1e-16_ohm_m2": 17.8, "lowest_plasma_frequency_eV": 3.81, "highest_plasma_frequency_eV": 5.37, "resistivity_times_mean_free_path_along_best_axis_1e-16_ohm_m2": 13.0, "resistivity_times_mean_free_path_along_worst_axis_1e-16_ohm_m2": 21.8, "spin_polarisation_of_current_percent": -58}, "ground_state": {"method": "r²SCAN", "program": "dft", "energy_above_hull_meV_per_atom": 85, "magnetic_order": "ferromagnetic"}, "notes_on_the_results": {"notes": ["The plasma frequency is 3.81 eV in the ab plane and 5.37 along c, with a root mean square of 4.39.", "The resistivity times λ is 21.8 × 10⁻¹⁶ Ω m² in the ab plane and 13.0 along c, with a harmonic mean of 17.8.", "The mean plasma frequency is 2.01 eV for the majority spin and 3.91 eV for the minority spin, which add in squares. In these sums the two spins have 0.08 and 0.32 states per eV and atom, with root-mean-square velocities of 6.73 and 6.48 × 10⁵ m/s. With one relaxation time, the current's spin polarisation is 58%, in favour of the minority spin."]}, "run_times": {"this_property": ["r²SCAN single point with band energies, 10 runs (12 atoms, 400 k-points, spin-polarised): from 18 s (bands at 34 k-points) to 69 s (bands at 610 k-points) on 16 vCPUs, summing to 7.8 min.", "BoltzTraP2, band interpolation and Boltzmann transport, 5 runs (12 atoms, 13 bands): from 6 s (34 irreducible k-points) to 22 s (1,221 irreducible k-points) on 4 vCPUs (AMD EPYC), summing to 56 s.", "Together these used 2.2 vCPU-hours."]}}